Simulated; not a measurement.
{"formula": "C24H26N6O4", "space_group": "P-1", "property": "effective masses", "method": {"name": "r²SCAN+rVV10 without spin–orbit coupling or phonons, as the bare bands' conductivity masses, averaged over each edge's carriers at 300 K", "program": "The DFT code and BoltzTraP2 26.3.1"}, "notes": ["A carrier's mass is the harmonic mean over directions.", "The distance to the next band is the least at one k-point, among the states within 0.1 eV of the edge.", "Values are capped at 50 mₑ. A heavier mass is only rough, and the interpolation's noise can make it far too light.", "Coordinates of k are in the reciprocal axes of the conventional cell.", "The remaining notes are on the crystal's structure and ground state.", "In a crystal of molecules, the gap in r²SCAN+rVV10 was typically 35 to 45% narrower than by G₀W₀ in our tests."], "caution": "Some of these results are doubtful; see the notes after them.", "values": {"electron_mass_mₑ": 7.8, "electron_masses_by_direction_mₑ": {"at 5° from the normal to the bc plane": 4.1, "at 24° from b": 12, "at 10° from [01−1]": 18}, "electron_density_of_states_mass_mₑ": 7.8, "effective_density_of_conduction_states_at_300_K_per_cm3": 5.5e+20, "conduction_bottom_at": "near k = (0.26, −0.1, 0.49)", "distance_to_the_next_conduction_band_eV": 0.0, "hole_mass_mₑ": 12, "hole_masses_by_direction_mₑ": {"along a": 4.2, "at 10° from the normal to the ac plane": "over 50", "normal to the ab plane": "over 50"}, "hole_density_of_states_mass_mₑ": 11, "effective_density_of_valence_states_at_300_K_per_cm3": 9.5e+20, "valence_top_at": "near k = (−0.03, 0.17, 0.17)", "distance_to_the_next_valence_band_eV": 0.6}, "structure": {"cell": {"a": 5.432, "b": 6.7, "c": 14.856, "alpha": 79.11, "beta": 83.94, "gamma": 76.66}, "sites": [["C", "2i", 0.0325, 0.1186, 0.2851], ["C", "2i", 0.0478, 0.9073, 0.3182], ["C", "2i", 0.1087, 0.704, 0.0396], ["C", "2i", 0.1143, 0.9331, 0.0249], ["C", "2i", 0.1167, 0.4573, 0.4759], ["C", "2i", 0.109, 0.1917, 0.7171], ["C", "2i", 0.1456, 0.7782, 0.7773], ["C", "2i", 0.2246, 0.8005, 0.3922], ["C", "2i", 0.284, 0.0762, 0.7792], ["C", "2i", 0.3145, 0.5622, 0.0959], ["C", "2i", 0.4398, 0.2446, 0.4259], ["C", "2i", 0.46, 0.4398, 0.3823], ["H", "2i", 0.0733, 0.3216, 0.9257], ["H", "2i", 0.0957, 0.3575, 0.6958], ["H", "2i", 0.1208, 0.9808, 0.091], ["H", "2i", 0.1165, 0.6498, 0.9743], ["H", "2i", 0.1568, 0.2016, 0.3081], ["H", "2i", 0.1556, 0.8665, 0.4542], ["H", "2i", 0.1675, 0.6132, 0.8042], ["H", "2i", 0.2897, 0.9585, 0.9855], ["H", "2i", 0.4131, 0.8316, 0.3724], ["H", "2i", 0.4117, 0.1485, 0.8072], ["H", "2i", 0.4061, 0.5047, 0.6693], ["H", "2i", 0.4819, 0.2728, 0.1281], ["H", "2i", 0.4316, 0.9022, 0.5804], ["O", "2i", 0.345, 0.3654, 0.0863], ["O", "2i", 0.4377, 0.6191, 0.1468], ["N", "2i", 0.2263, 0.2561, 0.484], ["N", "2i", 0.2556, 0.5757, 0.4146], ["N", "2i", 0.3053, 0.8717, 0.8073]], "relaxed_in": "r²SCAN+rVV10", "starting_structure": "a measured one from the Crystallography Open Database"}, "ground_state": {"method": "r²SCAN+rVV10", "program": "dft", "energy_above_hull_meV_per_atom": 181, "magnetic_order": "none"}, "notes_on_the_results": {"notes": ["Holes, whose edge lies at a point near k = (−0.03, 0.17, 0.17): 4.15 mₑ along a, 100 at 10° from the normal to the ac plane and 7700 normal to the ab plane, with a harmonic mean of 11.9. Their density-of-states mass, with all bands and valleys, is 11.3 mₑ. At the edge's own wavevector, the next band lies 0.73 eV lower. Among the states within 0.1 eV of the edge, that vertical distance falls to about 0.60 eV.", "HSE06 puts the valence top at Γ, so the holes' masses may differ from these.", "The remaining notes are on the crystal's structure and ground state.", "Its volume ends 6% smaller than in the measured structure from which it began. The calculation leaves out thermal and zero-point expansion."], "on_the_method": {"known_error": "We have no test on crystals of molecules or on bands as narrow as its electrons' and holes', whose masses depend strongly on the functional, and whose real carriers often hop as small polarons."}}, "run_times": {"this_property": ["r²SCAN+rVV10 single point with band energies, 5 runs (60 atoms, 24 k-points): from 12 s (bands at 2 k-points) to 55 s (bands at 320 k-points) on 16 vCPUs (Intel Xeon), summing to 3.2 min.", "BoltzTraP2, band interpolation and Boltzmann transport (60 atoms, 6 bands, 277 irreducible k-points): 3 s on 4 vCPUs (AMD EPYC).", "Together these used 52 vCPU-minutes."]}}